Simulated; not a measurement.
{"formula": "BaGaAlSe4", "space_group": "P4/nbm", "property": "infrared spectrum", "method": {"name": "r²SCAN+rVV10, from the harmonic vibrations at Γ and the Born charges, with the response to a field in r²SCAN", "program": "dft", "known_error": "In our tests of r²SCAN on 200 measured infrared and Raman lines of 41 crystals, half of the frequencies were within 1.6% and nine in ten within 7%, soft ones worst, but no intensity was compared with a measurement."}, "notes": ["By symmetry, the optical modes are 2A1g + B1g + 4B2g + 6Eg, seen in Raman spectra alone; 4A2u + 5Eu, seen in infrared spectra alone; and A1u + 2A2g + 2B1u + B2u, seen in neither.", "Only a few kinds of bond are examined in naming a mode's motion, so it may also stretch others.", "The lines are at their harmonic, transverse frequencies. Stability away from Γ wasn't calculated. Intensities are areas, averaged over directions and for a mole of the formula as it's written. A relative one has the largest as 100, and is null where symmetry forbids the line. Brackets give the direction of the field that is absorbed. Only the main shares of the kinetic energy are given.", "The remaining notes are on the crystal's structure and ground state.", "The gap in r²SCAN+rVV10 is typically 20 to 30% too narrow, by our tests."], "structure": {"origin_choice": 2, "cell": {"a": 8.032, "c": 6.203}, "sites": [["Ba", "2a", 0.25, 0.25, 0], ["Ga", "2d", 0.75, 0.25, 0.5], ["Al", "2c", 0.75, 0.25, 0], ["Se", "8m", 0.0876, 0.9124, 0.2482]], "relaxed_in": "r²SCAN+rVV10", "starting_structure": "a calculated one, made by putting other elements into a structure from the Materials Project or the Crystallography Open Database and relaxing it with the learned potential PET-OMat"}, "values": {"infrared_active_lines": 9, "strongest_line_cm-1": 241, "its_intensity_km_per_mol": 561, "total_intensity_km_per_mol": 1569, "highest_polar_longitudinal_frequency_cm-1": 411, "lines": [{"frequency_cm-1": 33, "symmetry": "A2g", "relative_intensity": null, "raman_active": false, "kinetic_energy": "Ba 72%, Se 28%"}, {"frequency_cm-1": 52, "symmetry": "Eg", "relative_intensity": null, "raman_active": true, "kinetic_energy": "Se 46%, Ba 25%, Ga 24%"}, {"frequency_cm-1": 67, "symmetry": "B2g", "relative_intensity": null, "raman_active": true, "kinetic_energy": "Se 74%, Ga 18%"}, {"frequency_cm-1": 72, "symmetry": "A2u (∥ c)", "relative_intensity": 5, "raman_active": false, "kinetic_energy": "Ba 73%, Se 22%"}, {"frequency_cm-1": 81, "symmetry": "B2u", "relative_intensity": null, "raman_active": false, "kinetic_energy": "Se 100%"}, {"frequency_cm-1": 88, "symmetry": "Eu (⊥ c)", "relative_intensity": 9, "raman_active": false, "kinetic_energy": "Ba 40%, Se 33%, Ga 27%"}, {"frequency_cm-1": 98, "symmetry": "Eg", "relative_intensity": null, "raman_active": true, "kinetic_energy": "Ba 53%, Se 43%"}, {"frequency_cm-1": 100, "symmetry": "A2g", "relative_intensity": null, "raman_active": false, "kinetic_energy": "Se 72%, Ba 28%"}, {"frequency_cm-1": 102, "symmetry": "Eu (⊥ c)", "relative_intensity": 5, "raman_active": false, "kinetic_energy": "Se 66%, Ba 16%"}, {"frequency_cm-1": 109, "symmetry": "Eg", "relative_intensity": null, "raman_active": true, "kinetic_energy": "Se 47%, Ga 24%, Ba 20%"}, {"frequency_cm-1": 110, "symmetry": "B1g", "relative_intensity": null, "raman_active": true, "kinetic_energy": "Se 100%"}, {"frequency_cm-1": 120, "symmetry": "A1u", "relative_intensity": null, "raman_active": false, "kinetic_energy": "Se 100%"}, {"frequency_cm-1": 121, "symmetry": "Eg", "relative_intensity": null, "raman_active": true, "kinetic_energy": "Se 96%"}, {"frequency_cm-1": 132, "symmetry": "Eu (⊥ c)", "relative_intensity": 25, "raman_active": false, "kinetic_energy": "Se 79%, Ba 19%"}, {"frequency_cm-1": 159, "symmetry": "B2g", "relative_intensity": null, "raman_active": true, "kinetic_energy": "Se 73%, Ga 23%"}, {"frequency_cm-1": 162, "symmetry": "A2u (∥ c)", "relative_intensity": 0, "raman_active": false, "kinetic_energy": "Se 77%, Ga 19%"}, {"frequency_cm-1": 177, "symmetry": "B1u", "relative_intensity": null, "raman_active": false, "kinetic_energy": "Se 100%"}, {"frequency_cm-1": 185, "symmetry": "A1g", "relative_intensity": null, "raman_active": true, "kinetic_energy": "Se 100%"}, {"frequency_cm-1": 207, "symmetry": "B1u", "relative_intensity": null, "raman_active": false, "kinetic_energy": "Se 100%"}, {"frequency_cm-1": 209, "symmetry": "A1g", "relative_intensity": null, "raman_active": true, "kinetic_energy": "Se 100%"}, {"frequency_cm-1": 216, "symmetry": "Eu (⊥ c)", "relative_intensity": 26, "raman_active": false, "kinetic_energy": "Ga 50%, Se 46%", "motion": "stretches Ga–Se"}, {"frequency_cm-1": 225, "symmetry": "Eg", "relative_intensity": null, "raman_active": true, "kinetic_energy": "Se 48%, Ga 46%", "motion": "stretches Ga–Se"}, {"frequency_cm-1": 241, "symmetry": "A2u (∥ c)", "relative_intensity": 100, "raman_active": false, "kinetic_energy": "Ga 60%, Se 34%", "motion": "stretches Ga–Se"}, {"frequency_cm-1": 248, "symmetry": "B2g", "relative_intensity": null, "raman_active": true, "kinetic_energy": "Ga 54%, Se 40%", "motion": "stretches Ga–Se"}, {"frequency_cm-1": 347, "symmetry": "Eu (⊥ c)", "relative_intensity": 74, "raman_active": false, "kinetic_energy": "Al 78%, Se 19%", "motion": "stretches Al–Se"}, {"frequency_cm-1": 364, "symmetry": "Eg", "relative_intensity": null, "raman_active": true, "kinetic_energy": "Al 75%, Se 20%", "motion": "stretches Al–Se"}, {"frequency_cm-1": 388, "symmetry": "B2g", "relative_intensity": null, "raman_active": true, "kinetic_energy": "Al 81%", "motion": "stretches Al–Se"}, {"frequency_cm-1": 397, "symmetry": "A2u (∥ c)", "relative_intensity": 36, "raman_active": false, "kinetic_energy": "Al 82%", "motion": "stretches Al–Se"}]}, "ground_state": {"method": "r²SCAN+rVV10", "program": "dft", "energy_above_hull_meV_per_atom": 6, "magnetic_order": "none"}, "notes_on_the_results": {"notes": ["The Born charges, as means over directions and each element's atoms, are 2.65 for Ba, 2.67 for Ga, 2.16 for Al and −1.87 for Se. A line's dipole needn't follow from the mean Born charges, since their principal values run from 1.92 to 3.01 for Ba, from 2.03 to 3.96 for Ga, from 1.77 to 2.92 for Al and from −2.46 to −1.43 for Se."]}, "run_times": {"this_property": ["r²SCAN+rVV10 finite-difference Γ-point phonons with their ground state (14 atoms, 48 k-points): 61 s on 16 vCPUs (AMD EPYC).", "r²SCAN DFPT permittivity and Born charges with their ground state (14 atoms, 48 k-points, further k-points of its own for the field's response): 17 s on 16 vCPUs (AMD EPYC).", "Together these used 21 vCPU-minutes."]}}